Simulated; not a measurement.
{"formula": "Na2Mg(SO4)2·4H2O", "space_group": "P2_1/c", "property": "electronic permittivity and Born charges", "method": {"name": "HSE06 perturbation theory, with the ions held, on the structure from r²SCAN", "program": "dft", "known_error": "In our tests of HSE06 on 19 crystals without moments, the electronic permittivity was typically 2% from the measured one, and at worst 35% too low, but no tested crystal was molecular or hydrogen-bonded."}, "notes": ["The indices and the reflectance, at normal incidence, hold well below the gap and above the vibrations, and the polarisability is by Clausius and Mossotti's relation. A single permittivity is a mean over directions, and the single index and the reflectance follow from the mean electronic permittivity. The principal indices are listed lowest first, and the birefringence is their spread.", "Tensors have x along a and y in the plane of a and b, and a Born tensor is that of the atom at its site's listed position, with a row for each direction of the field. An element's sites are numbered in the structure's order.", "The structure's stability wasn't tested in HSE06.", "The remaining notes are on the crystal's structure and ground state.", "The gap in r²SCAN is typically 20 to 30% too narrow, by our tests."], "values": {"electronic_permittivity": 2.19, "refractive_index": 1.48, "principal_refractive_indices": [1.477, 1.478, 1.481], "birefringence": 0.004, "reflectance_below_the_gap": 0.037, "electronic_polarisability_Å3_per_formula_unit": 16.6, "electronic_permittivity_tensor": [[2.19, 0, 0], [0, 2.18, 0], [0, 0, 2.19]], "born_charges_e": [{"site": "Na", "mean": 1.13, "tensor": [[1.15, -0.03, 0.02], [0.04, 1.12, 0.02], [-0.02, -0.03, 1.13]]}, {"site": "Mg", "mean": 2.14, "tensor": [[2.18, -0.06, -0.02], [0.3, 2.18, 0.18], [0.18, 0.15, 2.05]]}, {"site": "H1", "mean": 0.6, "tensor": [[0.52, 0.47, 0.09], [0.32, 0.92, 0.09], [0.08, 0.1, 0.36]]}, {"site": "H2", "mean": 0.63, "tensor": [[0.46, 0.36, -0.13], [0.33, 0.88, -0.22], [-0.23, -0.39, 0.54]]}, {"site": "H3", "mean": 0.58, "tensor": [[0.52, -0.08, -0.33], [-0.02, 0.46, 0.08], [-0.23, 0.13, 0.75]]}, {"site": "H4", "mean": 0.58, "tensor": [[0.58, -0.01, 0.29], [-0.01, 0.38, 0.04], [0.41, 0.03, 0.77]]}, {"site": "S", "mean": 3.32, "tensor": [[3.4, -0.1, 0.1], [0.32, 3.15, -0.25], [-0.15, -0.04, 3.42]]}, {"site": "O1", "mean": -1.12, "tensor": [[-0.97, -0.07, 0.12], [0.05, -1.37, -0.12], [0.14, -0.22, -1.03]]}, {"site": "O2", "mean": -1.06, "tensor": [[-0.95, -0.1, -0.04], [-0.01, -0.99, -0.04], [-0.14, 0.04, -1.23]]}, {"site": "O3", "mean": -1.34, "tensor": [[-1.28, -0.42, -0.27], [-0.5, -1.54, -0.34], [-0.22, -0.32, -1.19]]}, {"site": "O4", "mean": -1.41, "tensor": [[-1.15, -0.33, -0.22], [-0.29, -1.83, -0.58], [-0.2, -0.56, -1.26]]}, {"site": "O5", "mean": -1.5, "tensor": [[-1.2, -0.05, 0.23], [-0.14, -1.1, 0.12], [0.24, 0.05, -2.21]]}, {"site": "O6", "mean": -1.48, "tensor": [[-2.19, -0.05, 0.14], [0.07, -1.18, -0.02], [0.23, 0.03, -1.07]]}]}, "measured": ["Measured: refractive index 1.486 (bloedite, at 589 nm).", "Measured: size of the birefringence 0.004 (bloedite, single crystal, at 589 nm)."], "structure": {"cell": {"a": 5.451, "b": 8.244, "c": 11.077, "beta": 100.17}, "sites": [["Na", "4e", 0.1218, 0.0741, 0.364], ["Mg", "2a", 0, 0, 0], ["H", "4e", 0.2211, 0.6368, 0.3412], ["H", "4e", 0.2322, 0.0527, 0.8175], ["H", "4e", 0.2368, 0.723, 0.0127], ["H", "4e", 0.3294, 0.6997, 0.6381], ["S", "4e", 0.3777, 0.2101, 0.6364], ["O", "4e", 0.1236, 0.5358, 0.3364], ["O", "4e", 0.1789, 0.7116, 0.5758], ["O", "4e", 0.2165, 0.0779, 0.5805], ["O", "4e", 0.3116, 0.1357, 0.0706], ["O", "4e", 0.3566, 0.2284, 0.7684], ["O", "4e", 0.356, 0.6734, 0.8687]], "relaxed_in": "r²SCAN", "starting_structure": "a measured one from the Crystallography Open Database"}, "ground_state": {"method": "r²SCAN", "program": "dft", "energy_above_hull_meV_per_atom": 0, "magnetic_order": "none"}, "run_times": {"this_property": ["HSE06 single point (50 atoms, 6 k-points): 20 s on 16 vCPUs (Intel Xeon).", "HSE06 DFPT permittivity and Born charges with their ground state (50 atoms, 6 k-points, further k-points of its own for the field's response): 2.8 min on 16 vCPUs (Intel Xeon).", "Together these used 50 vCPU-minutes."]}}